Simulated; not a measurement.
{"formula": "Ce2CoIn8", "space_group": "P4/mmm", "property": "magnetocrystalline anisotropy and orbital moments", "method": {"name": "r²SCAN with spin–orbit coupling, by second variation with a local stand-in for r²SCAN's exchange–correlation kernel in the spins' response", "program": "dft", "known_error": "Our tests hardly cover such a crystal, and so don't give its error."}, "notes": ["None of the figures below is given as a value, since its Ce has a 4f moment, which semilocal functionals spread into a band, so that in our tests on CeRh₃B₂ and CePd₂Al₃, of three such metals, PBE's easy direction was wrong.", "The finest k-mesh has 576 points, with 281 empty bands and a smearing of 0.1 eV.", "The remaining notes are on the crystal's structure and ground state.", "r²SCAN leaves the 4f electron of trivalent Ce at the Fermi level, which can make an insulator a metal. A partly filled 4f shell has several states in r²SCAN, and a calculation can end in one that is up to 0.1 eV per atom above the lowest.", "r²SCAN can give a metal moments that are too large, or that the real one lacks, and can choose the wrong order."], "values": {"anisotropy_constant_MJ_per_m3": null}, "structure": {"cell": {"a": 4.657, "c": 12.237}, "sites": [["Ce", "2g", 0, 0, 0.3044], ["Co", "1a", 0, 0, 0], ["In", "2e", 0, 0.5, 0.5], ["In", "2h", 0.5, 0.5, 0.3064], ["In", "4i", 0, 0.5, 0.1174]], "relaxed_in": "r²SCAN", "starting_structure": "a measured one from the Crystallography Open Database"}, "ground_state": {"method": "r²SCAN", "program": "dft", "energy_above_hull_meV_per_atom": 0, "magnetic_order": "antiferromagnetic"}, "notes_on_the_results": {"notes": ["Spin–orbit coupling is added to the collinear state by second variation. In r²SCAN the spin moments within atomic spheres are Ce ±0.98, Co ±1.14 μB. The magnetic atoms are taken to be those of Ce and Co.", "The spins come out lying in the plane at right angles to c. Along c they cost 0.141 meV per magnetic atom more, so K = −0.256 MJ/m³, to within about 0.027 from the k-points and their smearing.", "Orbital moments within atomic spheres, in second variation, with the spins along c and then along a, and positive where parallel to the atom's spin: Ce −0.195 and −0.195; Co 0.087 and 0.103 μB.", "In the calculated order, Co spins are opposed in all of the Co–Co pairs at 4.66 Å and in none at 6.59 Å. In the calculated order, Ce spins are opposed in all of the Ce–Ce pairs at 4.66 Å and in none at 4.79 Å. The real crystal's pattern can be another."]}, "run_times": {"this_property": ["r²SCAN single point with force-theorem magnetic anisotropy, 2 runs (22 atoms, 72 k-points, spin-polarised): 3.1 min and 24 min (576-point k-mesh for the non-self-consistent bands) on 16 vCPUs (AMD EPYC).", "pymatgen, Ewald sums of magnetic dipoles: 1 s on 4 vCPUs (AMD EPYC).", "Together these used 7.2 vCPU-hours."]}}